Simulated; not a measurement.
{"formula": "MnPdTe2", "space_group": "R3m", "property": "magnetic moments under pressure", "method": {"name": "r²SCAN+rVV10, from cells of slightly less and more volume with the shape and atoms relaxed, at 0 K", "program": "dft", "known_error": "In our tests of r²SCAN on three strongly magnetic metals, the net moment's fall with pressure was within 12% of the measured one in two of them, but three times too small in YFe₂, and in 29 crystals whose d ln m/d ln V was 1 or more, another meta-GGA found no magnetic order in half, and typically differed by a factor of two in the rest."}, "notes": ["Its molecules, chains or layers are only weakly bound to one another, so the modulus, and any slope per GPa, is rough.", "The values leave out spin–orbit coupling.", "The remaining notes are on the crystal's structure and ground state.", "r²SCAN+rVV10 can give a metal moments that are too large, or that the real one lacks, and can choose the wrong order."], "structure": {"cell": {"a": 4.12, "c": 20.916}, "sites": [["Mn", "3a", 0, 0, 0], ["Pd", "3a", 0, 0, 0.2629], ["Te", "3a", 0, 0, 0.3931], ["Te", "3a", 0, 0, 0.8723]], "relaxed_in": "r²SCAN+rVV10", "starting_structure": "a calculated one from the Alexandria database"}, "values": {"log_moment_slope_with_log_volume": 0.29, "hydrostatic_bulk_modulus_GPa": 33.3}, "ground_state": {"method": "r²SCAN+rVV10", "program": "dft", "energy_above_hull_meV_per_atom": 105, "magnetic_order": "ferromagnetic"}, "notes_on_the_results": {"notes": ["With 2% less and more volume (steps of 0.02 in ln V), and the shape and atoms relaxed, in the same magnetic order, the pressure changes by +0.72 and −0.61 GPa, which is a bulk modulus of 33.3 GPa. Each 1% of volume changes a by 0.22% and c by 0.56%.", "The integral of the spin density's size, which is 1.21 μB per atom, changes by −0.59% when squeezed and by +0.56% when stretched, so d ln m/d ln V is 0.29. The net moment changes by +0.003 and −0.003 μB per formula unit."]}, "run_times": {"this_property": ["r²SCAN+rVV10 relaxation in a fixed cell, 5 runs (4 atoms, 2,048 k-points, spin-polarised): from 28 s (2 steps) to 44 s (4 steps) on 16 vCPUs (Intel Xeon), summing to 2.9 min."]}}